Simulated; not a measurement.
{"formula": "Fe6CoIr", "space_group": "P4/mmm", "property": "magnetic ground state among collinear orders", "method": {"name": "r²SCAN", "program": "dft", "known_error": "On metals of V to Ni other than oxides and halides in our tests, it told rightly whether a magnet has a net moment or is an antiferromagnet in 82 of 96, made strong magnets' net moments 14% too large on average, and gave moments to 13 of 22 that have no magnetic order. Its competing phases and elements may have used any of our builds. Put on one zero, their energies agreed within 0.13 meV per atom in nine of ten, but about one magnetic run in fifty ended in another state."}, "notes": ["The moments are spins alone, and a site's is that within a sphere whose radius is about 0.4 of its atom's shortest bond.", "A label such as Fe1 counts that element's sites, in the structure's order.", "The values with spin–orbit coupling rest on a further run, with no atom moved and the spins started along c. All the others leave it out.", "Moments that are too large can reverse the polarisation's sign, as they do in iron.", "r²SCAN puts the magnetic metals Cr, Fe and Co too low in energy beside many of their compounds, so one that has been made can seem unstable, most of all where that element is among its competing phases.", "In our tests r²SCAN made most magnetic metals' net moments too large, a few by over half. A weak moment can be several times too large, and even a large one may not be real.", "The magnetic orders were compared without spin–orbit coupling, which is strong on Ir, and can change which is lowest."], "caution": "Some of these results are doubtful; see the notes after them.", "values": {"magnetic_order": "ferromagnetic", "kind_of_order_is_decided_in_this_method": true, "net_moment_μB_per_formula_unit": 19.24, "magnetisation_T": 2.32, "site_moments_μB": {"Fe1": 2.83, "Fe2": 2.65, "Fe3": 2.98, "Co": 1.99, "Ir": 0.79}, "spin_polarisation_at_fermi_level_percent": -23, "with_spin_orbit": {"sizes_of_spin_moments_μB": {"Fe": {"from": 2.65, "to": 2.98}, "Co": 2.0, "Ir": 0.76}, "net_spin_moment_μB_per_formula_unit": 19.23}, "without_it_on_the_same_k_points": {"sizes_of_spin_moments_μB": {"Fe": {"from": 2.65, "to": 2.99}, "Co": 2.0, "Ir": 0.79}, "net_spin_moment_μB_per_formula_unit": 19.28}, "list_of_orders": [{"order": "parallel spins", "energy_meV_per_magnetic_atom": 0}, {"order": "spins opposed in none of the Fe2–Fe3 pairs at 2.47 Å, all of the Fe1–Fe3 pairs at 2.53 Å and none of the Fe3–Fe3 pairs at 2.79 Å", "energy_meV_per_magnetic_atom": 195}, {"order": "spins opposed in 1/4 of the Fe2–Fe3 pairs at 2.47 Å, 1/4 of the Fe1–Fe3 pairs at 2.53 Å and none of the Fe3–Fe3 pairs at 2.79 Å", "energy_meV_per_magnetic_atom": 209}, {"order": "spins opposed in all of the Fe2–Fe3 pairs at 2.47 Å, none of the Fe1–Fe3 pairs at 2.53 Å and none of the Fe3–Fe3 pairs at 2.79 Å", "energy_meV_per_magnetic_atom": 226}]}, "structure": {"cell": {"a": 4.09, "c": 5.782}, "sites": [["Fe", "1a", 0, 0, 0], ["Fe", "1d", 0.5, 0.5, 0.5], ["Fe", "4i", 0, 0.5, 0.259], ["Co", "1b", 0, 0, 0.5], ["Ir", "1c", 0.5, 0.5, 0]], "relaxed_in": "r²SCAN", "starting_structure": "a calculated one from the Open Quantum Materials Database"}, "ground_state": {"method": "r²SCAN", "program": "dft", "energy_above_hull_meV_per_atom": 10}, "notes_on_the_results": {"notes": ["By their coarse meshes of k-points, the list's energies can be several meV off.", "The polarisation is averaged over about 0.1 eV, and is negative since it favours the minority spin.", "This is the lowest state found from 20 collinear starts. The list's distances and energies, per Fe or Co atom, are from rougher runs with fewer k-points, on the structure relaxed from parallel spins. With the two compared states relaxed and with the full k-points, the best other state lies 187 meV per Fe or Co atom higher. The list leaves out further states, from +323 up."]}}